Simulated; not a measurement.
{"formula": "NiCrTe3", "space_group": "R-3", "property": "orbital make-up of the electronic states", "method": {"name": "r²SCAN, with Löwdin's projections of the states", "program": "our DFT code", "known_error": "In our tests on 61 crystals, our DFT code and VASP agreed within 0.05 eV on a centre and 1 point on a share nine times in ten, but another choice of orbitals often changes a share by 10 to 60% of itself, and typically moves a centre by 0.1 eV, or by 0.3 for an early metal's d and 0.7 for a metal's p."}, "notes": ["Our DFT code projects the states on free atoms' orbitals, made orthogonal by Löwdin's method, and our own script averages over energy, so counts and shares are approximate.", "A shell's centre is the mean energy of the middle 80% of its filled states, over all its element's atoms, and its marks are the means around their 10% and 90% points. Its count includes its share of the bonds, so a formally empty shell has one too.", "Energies are from the Fermi level, and states are counted down to −12 eV, or −17 for Cr 3d, Te 5s and Te 5p. A shell may have gaps between its marks, so its centre is a mean and needn't be a level. Weight in a distant band can pull a mark far out, and the centre too.", "Densities of states are of both spins, and are converged to about 5%, except beside narrow peaks and in dips. Those at the Fermi level are averaged over about 0.1 eV, so beside a steep edge they take in its tail.", "The rest of the states lies in shells that aren't named, such as most elements' outer s, or in no orbital, as between the atoms. Most metals' empty p shells aren't projected on, so their neighbours' counts and shares take in part of that weight.", "These states are calculated without spin–orbit coupling, which would split Te 5p.", "The remaining notes are on the crystal's structure and ground state.", "r²SCAN can give a metal moments that are too large, or that the real one lacks, and can choose the wrong order."], "structure": {"cell": {"a": 6.875, "c": 17.444}, "sites": [["Ni", "6c", 0, 0, 0.1585], ["Cr", "6c", 0, 0, 0.3434], ["Te", "18f", 0.0114, 0.3535, 0.4188]], "relaxed_in": "r²SCAN", "starting_structure": "a calculated one from the Alexandria database"}, "values": {"filled_shells": {"Ni 3d": {"electrons_per_atom": 8.7, "centre_eV": -2.65, "lower_mark_eV": -4.2, "upper_mark_eV": -1.5}, "Cr 3d": {"electrons_per_atom": 4.9, "centre_eV": -2.25, "lower_mark_eV": -4.4, "upper_mark_eV": -1.0}, "Te 5s": {"electrons_per_atom": 1.8, "centre_eV": -11.55, "lower_mark_eV": -12.6, "upper_mark_eV": -8.4}, "Te 5p": {"electrons_per_atom": 4.4, "centre_eV": -3.21, "lower_mark_eV": -5.5, "upper_mark_eV": -0.9}}, "states_at_the_fermi_level_per_eV_per_atom": 0.33, "mean_states_per_eV_per_atom_in_ranges_from_the_fermi_level": {"−1.5 to 0 eV": 0.62, "−0.3 to 0 eV": 0.34, "0 to 0.3 eV": 0.43, "0 to 1.5 eV": 0.53}, "shares_at_the_fermi_level_percent": {"Te 5p": 66, "Cr 3d": 14, "Ni 3d": 13, "Te 5s": 3, "the rest": 5}, "states_at_the_fermi_level_per_eV_per_atom_of_its_element": {"Ni 3d": 0.21, "Cr 3d": 0.24, "Te 5s": 0.015, "Te 5p": 0.36}}, "ground_state": {"method": "r²SCAN", "program": "our DFT code", "energy_above_hull_meV_per_atom": 92, "magnetic_order": "ferromagnetic"}, "notes_on_the_results": {"notes": ["Within 1.5 eV of the Fermi level the density of states, per eV and atom and averaged over about 0.1 eV, is highest (1.11) at the lower end of that range. Within 1.5 eV of the Fermi level it is lowest (0.31) at −0.10 eV."]}, "run_times": {"this_property": ["Our DFT code, r²SCAN single point with density of states (10 atoms, 7×7×7 k-mesh, 12×12×12 k-mesh for the density of states, spin-polarised): 64 s on 16 vCPUs (AMD EPYC)."]}}